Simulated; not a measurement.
{"series": "Sn in place of Si at the grain boundaries of TiSi2 (C54)", "what_changes": "the boundary", "about": "These values are gathered from the members' own records, and the series may have further members that aren't given here. A pair of members is compared in the methods that have both. The methods disagree on it if two put it in opposite orders, each by more than any stated margin, and it's otherwise too close to tell if one is within that margin. Signs are counted likewise. A percentage is null where the mean size is within the margin. Agreement between methods doesn't show that they're right.", "quantities": [{"quantity": "segregation energy, in eV: the guest's lowest form at the boundary less its lowest in the bulk, so negative where it's bound", "methods_and_checks": ["r²SCAN relaxations, from a learned potential's search, with the other methods as single points on those structures, scaled to their own lattices. They're at 0 K, with one guest in a small periodic cell. A guest is kept to its named sort of site, in the bulk too, though it may prefer another. In our tests on 6 cases in conducting compounds, twice the area moved the lowest segregation energy by 0.03 eV on average (3% of the mean size, and at most 0.05 eV), and the change in the work of separation by 0.02 eV on average (2% of the mean size, and at most 0.03 eV). Harder searches on other potentials found a form over 0.05 eV lower, in the bulk or at the boundary, in 1 of 20 random cases, and on the faces in 1 of 20. The wider cells were of NiAl, RuAl and TiN, the searches were in those, ZrN and TaN, and neither had a silicide or an antisite. Too few measurements could be compared to pass or fail our segregation energies in conducting compounds. Against the only one, a loosely measured free energy in NiAl, r²SCAN bound the guest too strongly, by 438% of the measured size."], "members": [{"member": "(011) twin boundary", "r²SCAN": -0.11, "PBEsol": -0.12, "RPBE": -0.11}, {"member": "(131) twin boundary", "r²SCAN": -0.11, "PBEsol": -0.15, "RPBE": -0.13}, {"member": "(113) twin boundary", "r²SCAN": -1.06, "PBEsol": -1.04, "RPBE": -1.02}], "agreement": {"margin": 0.05, "all methods": {"on_each_member's_sign": {"agree": 3, "disagree": 0}, "on_each_pair's_order": {"agree": 2, "disagree": 0, "too_close_to_tell": 1}}, "PBEsol against r²SCAN": {"on_each_member's_sign": {"agree": 3, "disagree": 0}, "on_each_pair's_order": {"agree": 2, "disagree": 0, "too_close_to_tell": 1}, "mean_difference": -0.01, "mean_absolute_difference_as_percent_of_the_mean_size": 5.5, "mean_absolute_difference_in_changes_between_members_as_percent_of_their_mean_size": 6.3}, "RPBE against r²SCAN": {"on_each_member's_sign": {"agree": 3, "disagree": 0}, "on_each_pair's_order": {"agree": 2, "disagree": 0, "too_close_to_tell": 1}, "mean_difference": 0.00667, "mean_absolute_difference_as_percent_of_the_mean_size": 4.7, "mean_absolute_difference_in_changes_between_members_as_percent_of_their_mean_size": 6.3}}}, {"quantity": "change in the ideal work of separation, in eV for each guest, when the boundary is parted into two free faces, with the guest in its lowest form on or just under either face", "methods_and_checks": ["r²SCAN relaxations, from a learned potential's search, with the other methods as single points on those structures, scaled to their own lattices. They're at 0 K, with one guest in a small periodic cell. A guest is kept to its named sort of site, in the bulk too, though it may prefer another. In our tests on 6 cases in conducting compounds, twice the area moved the lowest segregation energy by 0.03 eV on average (3% of the mean size, and at most 0.05 eV), and the change in the work of separation by 0.02 eV on average (2% of the mean size, and at most 0.03 eV). Harder searches on other potentials found a form over 0.05 eV lower, in the bulk or at the boundary, in 1 of 20 random cases, and on the faces in 1 of 20. The wider cells were of NiAl, RuAl and TiN, the searches were in those, ZrN and TaN, and neither had a silicide or an antisite. Too few measurements could be compared to pass or fail our changes to cohesion in conducting compounds. r²SCAN had the right sign for 0 of 2 guests that mechanical tests find to strengthen NiAl's boundaries, or for 2 of 2 with the guest left where the cut finds it. No other compound was checked."], "members": [{"member": "(011) twin boundary", "r²SCAN": -1.62, "PBEsol": -1.69, "RPBE": -1.64}, {"member": "(131) twin boundary", "r²SCAN": -1.5, "PBEsol": -1.38, "RPBE": -1.46}, {"member": "(113) twin boundary", "note": "So its faces are metastable, and the value of a guest that disturbs them is unsure by up to about 0.5 eV. ", "r²SCAN": -0.65, "PBEsol": -0.63, "RPBE": -0.66}], "agreement": {"margin": 0.05, "all methods": {"on_each_member's_sign": {"agree": 3, "disagree": 0}, "on_each_pair's_order": {"agree": 3, "disagree": 0}}, "PBEsol against r²SCAN": {"on_each_member's_sign": {"agree": 3, "disagree": 0}, "on_each_pair's_order": {"agree": 3, "disagree": 0}, "mean_difference": 0.0233, "mean_absolute_difference_as_percent_of_the_mean_size": 5.6, "mean_absolute_difference_in_changes_between_members_as_percent_of_their_mean_size": 19.6}, "RPBE against r²SCAN": {"on_each_member's_sign": {"agree": 3, "disagree": 0}, "on_each_pair's_order": {"agree": 3, "disagree": 0}, "mean_difference": 0.00333, "mean_absolute_difference_as_percent_of_the_mean_size": 1.9, "mean_absolute_difference_in_changes_between_members_as_percent_of_their_mean_size": 6.2}}}]}